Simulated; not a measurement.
{"material": "amorphous Al₅₇Si₃₆P₇ oxide", "nominal_atomic_percent": {"Al": 20.73, "O": 63.64, "P": 2.55, "Si": 13.09}, "how_its_cells_were_made": "The learned potential PET-MAD-S 1.6 cooled 6 melts of about 99 atoms (starting temperature 3800 to 4400 K) at 84 to 97 K/ps, with its pressure corrected to DFT's, to 45% of their starting temperature, and then to 300 K in a few ps. VASP, in r²SCAN+rVV10 without spin, then relaxed each glass's atoms and volume at 0 K. Springs kept the hot anions from pairing. So fast a quench leaves more disorder than a real glass has, and the composition may really crystallise or unmix.", "cell": "Number 4 of 6. One cell's values scatter about the glass's.", "atoms_in_the_cell": {"Al": 20, "O": 61, "P": 2, "Si": 13}, "structure": {"method": "A learned potential's quench, last relaxed in r²SCAN+rVV10 by our DFT code.", "cubic_cell_side_angstrom": 10.842, "positions_angstrom": {"Al": [[0.36, 0.68, 6.36], [4.62, 6.86, 10.26], [8.5, 5.93, 2.67], [8.38, 1.9, 5.54], [0.37, 8.18, 10.2], [5.37, 5.57, 2.24], [0.05, 8.82, 4.5], [1.47, 7.07, 2.04], [9.99, 2.85, 8.08], [0.25, 1.3, 3.83], [1.84, 5.86, 9.64], [1.37, 2.13, 1.48], [1.79, 7.0, 6.68], [6.26, 0.27, 7.25], [4.4, 9.34, 10.19], [5.61, 0.08, 1.87], [9.99, 6.13, 8.11], [9.21, 4.86, 5.74], [6.09, 8.24, 7.61], [6.83, 4.84, 0.24]], "O": [[4.61, 9.63, 2.59], [1.21, 5.55, 2.76], [1.59, 4.22, 10.08], [0.92, 6.22, 8.13], [8.89, 1.92, 1.41], [0.96, 0.5, 2.27], [1.26, 6.88, 0.2], [4.75, 4.13, 7.86], [3.35, 10.21, 9.16], [5.43, 1.51, 8.14], [4.66, 4.2, 2.92], [5.42, 6.63, 7.3], [5.36, 7.22, 2.87], [1.31, 1.79, 5.26], [4.21, 8.41, 4.71], [2.94, 7.69, 2.75], [1.2, 8.6, 8.79], [1.35, 0.04, 7.56], [0.56, 2.86, 2.9], [0.55, 8.62, 2.7], [6.93, 9.96, 8.46], [0.92, 2.69, 8.23], [9.77, 7.22, 9.62], [5.73, 10.27, 0.13], [8.24, 6.2, 4.44], [9.24, 1.43, 3.94], [9.48, 10.32, 2.25], [5.15, 5.54, 0.42], [9.35, 6.61, 6.56], [3.49, 2.12, 3.9], [3.73, 8.07, 0.28], [1.19, 1.84, 10.59], [5.18, 9.69, 6.78], [5.0, 1.66, 1.85], [3.27, 10.82, 5.33], [9.21, 8.58, 4.63], [3.2, 2.48, 9.2], [3.48, 2.3, 6.57], [3.03, 5.81, 6.51], [9.63, 4.67, 2.48], [9.43, 2.58, 9.67], [7.89, 0.63, 10.32], [10.72, 4.57, 4.89], [8.98, 7.11, 1.4], [7.18, 0.79, 5.95], [8.11, 3.57, 5.56], [7.3, 8.14, 6.38], [9.78, 1.64, 6.76], [0.2, 10.56, 4.86], [7.11, 0.24, 2.66], [7.56, 6.12, 10.14], [7.94, 8.81, 10.58], [9.63, 4.49, 7.63], [7.06, 5.24, 1.96], [7.11, 3.21, 10.72], [2.84, 8.72, 6.96], [2.84, 2.96, 1.5], [0.95, 7.72, 5.41], [3.51, 6.08, 9.08], [0.26, 9.6, 0.28], [5.44, 8.14, 9.31]], "P": [[4.27, 8.25, 3.14], [1.72, 2.79, 9.52]], "Si": [[8.43, 7.5, 5.48], [0.14, 4.47, 3.3], [3.87, 9.46, 5.88], [4.06, 2.78, 2.51], [0.12, 9.96, 1.81], [2.94, 1.59, 5.27], [8.48, 7.29, 10.73], [4.22, 5.64, 7.55], [8.57, 0.8, 2.55], [4.29, 2.59, 7.94], [2.17, 9.71, 8.21], [7.15, 10.11, 10.06], [8.32, 2.15, 10.72]]}}, "density": {"method": "The volume that VASP's r²SCAN+rVV10 gave after the learned potential's quench.", "known_error": "It was 4% from the measured density (root mean square) in 45 oxide glasses and dense films.", "g_per_cm3": 2.53}, "thermal_conductivity": {"method": "Calculated by the harmonic theory of Allen and Feldman, in r²SCAN+rVV10 without spin, by our plane-wave PAW DFT code. That relaxed the cell's atoms again at its volume, to 0.003 eV/Å, and found its force constants by perturbation theory, at 500 eV and Γ. They were interpolated to 4×4×4 wavevectors, with the long-ranged forces of the Born charges. A mode's diffusivity sums its couplings to the others by the heat flux, and we gave that sum's delta function a Gaussian's standard deviation of 1.5 meV, which is four spacings of the lower half of the modes. The modes have Bose–Einstein statistics, and the structure is frozen at every temperature. Anharmonicity, the long free paths of sound waves, any electrons' heat and a film's interfaces are left out.", "known_error": "It usually reads low, and it failed its check on films. For about 55 bulk oxide glasses at room temperature, it gave a median 0.8 of the measured value, and 0.65 to 1.1 for eight in ten. About a quarter of those were measured as diffusivities, which we multiplied by our own heat capacities. For 19 oxide and nitride films the median was 0.8 too, but that range was 0.5 to 1.6, and it predicted the changes between one laboratory's films no better than assuming none. In–Zn and In–Ga–Zn oxides read 0.45 to 0.75, and no oxide of Hf or Zr could be checked. Other temperatures are nearly unchecked, and the cold values can be much lower still, as Si₃N₄'s was at 100 K.", "at_300_k_w_per_m_k": 1.07, "along_x_y_and_z_at_300_k_w_per_m_k": [0.931, 1.2, 1.07], "by_temperature_w_per_m_k": {"100 K": 0.51, "150 K": 0.724, "200 K": 0.875, "250 K": 0.985, "300 K": 1.07, "400 K": 1.17, "500 K": 1.24, "600 K": 1.28}}, "dielectric_response": {"method": "Perturbation theory in r²SCAN+rVV10 by our DFT code, on a shifted 2×2×2 mesh, with the ions' part from the harmonic modes at Γ. One soft mode can dominate that part in a cell.", "known_error": "These weren't themselves checked against measurements. In 356 oxide cells both constants were a median 2% above those of a method in VASP, whose static constant erred by about 25% against measured oxides. That one was 1.6 to 1.8 times too high for five of nine films with much La or Zr, and only 0.4 to 0.6 of the four highest measured constants, those of Nb₂O₅, SrTa₂O₆, LaLuO₃ and a bismuth borate.", "electronic_dielectric_constant": 2.39, "static_dielectric_constant": 5.09, "mean_born_charges_e": {"Al": 2.66, "O": -1.68, "P": 3.69, "Si": 3.2}}, "run_times": ["r²SCAN+rVV10 relaxation, perturbation theory with a field and Allen–Feldman sums in our DFT code (96 atoms): 408 s on 16 vCPUs (AMD EPYC)."]}